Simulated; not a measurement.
{"film": "amorphous In–Ga oxide (In:Ga = 1:5)", "defect": "an oxygen vacancy", "method": "Plane-wave PAW DFT in VASP 6.6.1, with the potentials In_d, Ga_d_GW, Zn, O and H, at 450 eV, in a periodic amorphous cell of about 72 metal atoms, made self-consistent at the one k-point (¼, ¼, ¼). Each run begins with a rough one in PBEsol, which in a charged cell gives a BRMIX warning, as it starts from neutral atoms. Every run is a single point at a structure that r²SCAN relaxed in our DFT code, in a cell that a learned potential had quenched. A defect's structure is a minimum from a search about one site. It needn't be the lowest there, nor its charge the stable one. The cell has one defect for about 100 O, and a uniform background cancels any charge. Its O are matched to the perfect film's by the least movement, which also names any vacant site, and a distance from the defect is from the nearest of that site and its H. r²SCAN and LAK are meta-GGAs, and HSE06 is a screened hybrid. A quadrupole coupling, as NMR sees it, is C_Q = eQV_zz/h, where V_zz is the largest principal value in size of the electric field gradient at the nucleus, with the atoms at rest and no spin. η is that tensor's asymmetry, from 0 to 1, and near 1 the sign of C_Q means little. Q is 2.85783 for ²H, −25.58 for ¹⁷O, 772 for ¹¹⁵In, 107 for ⁷¹Ga and 122 for ⁶⁷Zn, in mb (Pyykkö, Mol. Phys. 116, 1328, 2018), the last good to 8%. The cores are frozen, so their polarisation is left out. The atoms described are any H, any hydroxyl's O, the nearest metal to any H on metal and, where electrons are trapped, the nearby metal or pair of metals whose spheres gain most s electrons in r²SCAN. Beside an H, those must also match the metals that hold the electrons in our DFT code. If that leaves no O or no metal, the most changed one is added, which is that within 4 Å whose 1s level the defect moves most, up or down. In, Ga and Zn count as bonded to O within 2.65, 2.35 and 2.5 Å, and to H within 2.45, 2.2 and 2.25, and H to O within 1.3.", "film's_making": "The film is modelled by 8 cubic, periodic and stoichiometric cells of 180 atoms, with no surface and no hydrogen of their own. A learned potential cooled each from a melt, at 10 K/ps from 1,900 to 700 K, at no pressure. r²SCAN relaxed the cells to zero pressure, though a cube keeps a shear stress of about 1 GPa, and aged them: it put a vacancy (neutral, and +2) or a proton at each O, or a hydride beside each metal atom, relaxed, undid that and relaxed again, and kept any form that was over 0.04 eV lower with no O–O or metal–metal bond. A wider search can still find lower ones. A sputtered or ALD film isn't made so, and its structure may differ.", "known_errors": "Against PySCF's r²SCAN with all electrons in 11 small molecules, the gradients at In, Ga and Zn were on average 10 to 12% too small with the usual potentials, and 2 to 4% with semicore ones, which free the next s and p shells. With either they were about 4% too small at O, and 3% too large at H. In four cells of amorphous InGaZnO₄, semicore potentials raised In's by 10%, Ga's by 9% and Zn's by 4%. No value here is corrected for that. In five defects' cells with the usual potentials, a cutoff of 600 eV or four k-points moved an element's in r²SCAN by under 1% on average. No larger cell was tried, and no second code has repeated a film.", "lab_check": "Against seven measured couplings of Zn, Ga and O in crystalline oxides and hydroxides, r²SCAN's median miss was 20%, which misses our bar of 15%, LAK's 20% and HSE06's 18%. r²SCAN's were 20 to 26% too small at three Ga, 43% at the one Zn, and up to 17% too large at three O. With semicore potentials, which we tried afterwards, its median miss was 18%. We found none at In or H, or in a film.", "series": "Quadrupole couplings: oxygen vacancies in amorphous In–Ga oxide (In:Ga = 1:5)", "cell": {"name": "cell 3, site 167", "atoms_with_no_defect": "In12 Ga60 O108", "side_Å": 13.06, "film's_density_g/cm³": 5.5}, "charge": "+2", "metals_about_the_vacant_site_in_the_perfect_film": "Ga3", "atoms_within_4_Å_of_the_defect_or_described_below,_by_their_numbers_in_this_cell,_xyz_in_Å": "the vacant site: 0.00 0.00 0.00; O 169: -1.48 -0.61 0.63; O 158: 0.21 1.61 -0.78; Ga 52: -1.58 0.45 -0.91; Ga 42: 0.05 -1.31 1.39; Ga 35: 1.85 0.69 -0.25; O 89: 1.56 -0.34 1.33; O 141: 2.41 -0.95 -1.07; O 135: 0.36 -0.45 -2.99; O 72: -0.83 2.22 1.93; O 149: -2.16 -1.18 -1.84; O 98: 0.07 -3.08 0.82; O 166: 2.31 2.11 0.99; O 93: -1.62 1.32 -2.58; O 175: -2.93 1.56 -0.19; O 124: -0.85 -1.46 3.03; Ga 17: -0.35 2.59 -2.29; Ga 69: 1.77 -1.69 -2.67; Ga 25: -2.62 2.00 1.61; O 96: 0.55 -3.05 -1.99; In 2: 0.59 3.50 1.02; Ga 32: -2.65 -1.21 2.42; O 163: 3.22 1.59 -1.38; Ga 28: -1.25 -1.27 -3.48; Ga 65: -0.66 -3.78 -0.75; Ga 48: -3.18 -2.21 -0.63", "about_this_form": ["The perfect film here is a lower form of the cell, to which the search for this defect led."], "nuclei": [{"nucleus": "¹⁷O of atom 158", "is": "the most changed O within 4 Å", "neighbours_(and_how_many_O_each_metal_has)": "Ga at 1.89 Å (4 O), Ga at 1.95 Å (5 O), Ga at 2.13 Å (5 O), In at 2.64 Å (6 O)", "from_the_defect_Å": 1.8, "in_the_perfect_film": "Ga at 1.79 Å (4 O), Ga at 1.93 Å (5 O), In at 2.17 Å (6 O)", "moved_from_there_Å": 0.98, "in_the_perfect_film_in_r²SCAN": {"C_Q_MHz": 5.78, "η": 0.21}, "C_Q_MHz": {"r²SCAN": 4.09, "LAK": 3.95, "HSE06": 4.16}, "η": {"r²SCAN": 0.94, "LAK": 0.94, "HSE06": 0.94}}, {"nucleus": "⁷¹Ga of atom 48", "is": "the most changed metal within 4 Å", "neighbours": "O at 1.88, 1.88, 1.89 and 1.90 Å; nearest metal Ga at 2.97 Å", "from_the_defect_Å": 3.92, "in_the_perfect_film": "O at 1.78, 1.86, 1.89 and 1.89 Å; nearest metal Ga at 2.90 Å", "moved_from_there_Å": 1.01, "in_the_perfect_film_in_r²SCAN": {"C_Q_MHz": -12.8, "η": 0.99}, "C_Q_MHz": {"r²SCAN": 19.6, "LAK": 19.6, "HSE06": 19.8}, "η": {"r²SCAN": 0.74, "LAK": 0.74, "HSE06": 0.76}}], "other_atoms_within_4_Å": {"columns": "the atom (and its neighbours), its distance from the defect in Å, C_Q in MHz in the perfect film in r²SCAN, the same here in r²SCAN, LAK and HSE06, and η here in r²SCAN", "rows": ["O 169 (Ga3) 1.72 5.60 4.85 4.62 5.00 0.34", "Ga 52 (5 O) 1.87 -13.4 -24.3 -24.7 -25.2 0.85", "Ga 42 (4 O) 1.91 -10.3 -17.5 -17.6 -18.3 0.64", "Ga 35 (5 O) 1.99 20.7 18.0 17.9 18.4 0.29", "O 89 (InGa2) 2.08 5.51 6.05 5.72 6.24 0.58", "O 141 (Ga3) 2.81 5.57 5.97 5.68 6.13 0.20", "O 135 (Ga3) 3.04 -3.84 4.41 4.20 4.53 0.84", "O 72 (In2Ga) 3.06 4.69 5.57 5.21 5.80 0.62", "O 149 (Ga3) 3.07 4.97 6.13 5.80 6.31 0.86", "O 98 (Ga3) 3.19 6.62 6.75 6.35 6.92 0.32", "O 166 (In2Ga2) 3.28 2.27 1.19 1.12 1.27 0.73", "O 93 (InGa2) 3.32 5.97 5.60 5.31 5.76 0.36", "O 175 (Ga3) 3.33 5.95 5.19 4.81 5.44 0.39", "O 124 (Ga3) 3.47 6.25 5.74 5.34 5.95 0.49", "Ga 17 (4 O) 3.47 -18.2 -13.5 -13.6 -14.2 0.84", "Ga 69 (6 O) 3.62 -19.0 -21.1 -21.4 -21.8 0.37", "Ga 25 (4 O) 3.67 15.6 12.8 12.8 13.2 0.32", "O 96 (Ga3) 3.69 4.44 4.76 4.51 4.90 0.53", "In 2 (6 O) 3.70 151 -158 -158 -168 0.56", "Ga 32 (5 O, was 4 O) 3.79 -23.0 -6.3 -6.3 -6.3 0.90", "O 163 (Ga3) 3.85 5.32 4.80 4.41 5.04 0.81", "Ga 28 (4 O) 3.91 25.3 -13.8 -13.7 -14.3 0.95", "Ga 65 (4 O) 3.91 25.4 -15.8 -15.8 -16.6 0.71"]}, "run_times": ["r²SCAN ground state, with core levels and field gradients, in VASP, 2 runs (179 to 180 atoms): 544 to 928 s each on 16 vCPUs (AMD EPYC, Intel Xeon).", "LAK ground state, with core levels and field gradients, in VASP (179 atoms): 748 s on 16 vCPUs (Intel Xeon).", "HSE06 ground state, with core levels and field gradients, in VASP (179 atoms): 3,422 s on 16 vCPUs (AMD EPYC)."]}